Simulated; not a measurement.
{"material": "amorphous SiO₂/largely crystalline HfO₂ with an oxide layer of Ta, at 10.9×10¹⁴ cations/cm²", "family": "thinner and thicker dipole layers between amorphous silica and largely crystalline hafnia", "design": {"dopant": "Ta", "codopant": null, "share": 50, "cations": 12}, "added_cations_1e14_per_cm2": {"Ta": 10.88}, "method": "Learned potentials made this structure. NEP89 quenched the two films, and PET-MAD relaxed them, and then, with every mass set to 25 u, melted the middle of the stack at 5000 K, held it at 3200 K for 4.5 ps, cooled it to 1400 K in 9 ps and then to 100 K, and relaxed it. r²SCAN at 500 eV (PAW, Γ point, dipole correction) then relaxed it for up to 12 steps, towards 0.12 eV/Å. Atoms tagged 0 stayed where the potentials put them, and those tagged 2 moved as one body. The undoped stacks' and crystalline oxides' values were calculated beforehand in the DFT code, with the same PAW files. A threshold shift is the vacuum step of a blank, which is the same stack with a layer of HfO₂, less this stack's. The blank's layer has as many cations as this one. What HSE06 adds to the blank is taken from a blank with eight. No cell was tested for whether bonds still join the silica to the hafnia.", "check_against_measurements": "At this dose the method failed its check. With La, Al and Y, mean shifts from the blank were 0.37 V off, where predicting no shift gives 0.29, though the three came out in the measured order. From the stack with no layer, which wasn't the check's zero, they were 0.20 V off. The measured values were interpolated or scaled from other doses, and the other elements and quantities are unchecked at this one. Measured with Ta alone, in other stacks: about +0.1 V from a cap of unknown dose (Sato et al., VLSI Symposium 2008).", "limits": "There is no silicon channel, gate metal or fixed charge, and the layer was put at the interface by hand. The potentials have no explicit long-range electrostatics. PET-MAD's energies favour large dipoles more than r²SCAN's do, so it probably exaggerates differences between layers. The slab's free faces can set its gap. The melt's height is fixed by an assumed volume for each oxide, which the added thickness mostly repeats.", "note": "This is one small glass. Its step scatters from glass to glass by 0.6 to 1.2 V, depending on the layer, so only the mean of many is a prediction. A state's shares are as the DFT code divides it among the atoms, and another division would give other shares.", "zero_of_the_shifts": "The blank only adds HfO₂ to HfO₂, which should shift nothing, yet its vacuum step lies 0.41 ± 0.05 V from that of the stack with no layer, for an unknown cause. So the zero of these shifts is unsure by about that much, and those from the blank were mostly more negative than the measured ones. This layer's mean shift is negative from the blank and positive from the stack with no layer, so the calculation doesn't show which way it moves a threshold.", "threshold_shift_of_all_cells_V": {"mean": -0.365, "standard_error": 0.061, "cells": 128, "mean_from_the_stack_with_no_layer": 0.045}, "r2SCAN": {"vacuum_step_hafnia_less_silica_eV": -2.322, "slab_gap_eV": 1.033, "highest_filled_state_shares": {"Si": 0.0, "O": 0.36, "Hf": 0.02, "Ta": 0.62}, "lowest_empty_state_shares": {"Si": 0.0, "O": 0.32, "Hf": 0.02, "Ta": 0.66}, "threshold_shift_V": 0.387, "largest_force_left_eV_per_angstrom": 0.429, "dopants": {"Ta": {"effective_coordination_number": 5.0, "oxygen_bond_angstrom": 1.953, "share_of_its_oxygens_on_Si": 0.16, "share_of_its_oxygens_on_Hf": 0.34}}, "Si_O_Si_bridges": 44, "oxygens_on_one_Si": 8, "O_O_bonds": 1}, "structure_from_the_learned_potentials": {"cell_angstrom": [10.5, 10.5, 31.0], "elements": "Si O Si Si Si O O Si O O Si O O O O O Si O Si O O O O Si O Si Si O O O O Si O O O Si Si Si O O O Si Si Si Si O Si O O O O O O Si O O Si O O O O O O O O O Si O O Si O O Hf Hf O O O O Hf O Hf O O O O O O O Hf O O O O Hf Hf O O O Hf Hf O O Hf Hf O O O Hf O O O O O O O Hf Hf O Hf O O O O O O O O Hf O Hf O Hf Hf O O Hf O Hf O Hf O Hf Hf O O O O O O O O O O O O O O O Ta Ta O O O Ta Ta O Ta O O O O O Ta O O Ta O Ta Ta O O Ta O O Ta Ta", "tags": "000101000001100001110101011000110100001110110110101011000011010011101011212221211122111211212222122122212211221122212211112211121211211221221111111111111111111111111111111111111111111111", "positions_angstrom": [[4.517, 4.554, 6.027], [3.075, 4.313, 6.721], [4.161, 9.939, 6.045], [6.904, 8.347, 12.14], [8.043, 7.101, 6.11], [3.93, 0.75, 10.167], [4.951, 3.144, 5.371], [3.866, 0.668, 8.525], [1.1, 3.578, 8.387], [8.564, 9.489, 8.476], [5.426, 1.963, 6.388], [9.345, 0.48, 10.64], [8.713, 2.984, 12.811], [9.339, 2.092, 8.116], [1.422, 2.11, 6.28], [8.844, 5.83, 5.514], [1.598, 0.598, 6.861], [5.722, 9.161, 12.9], [3.036, 1.125, 11.501], [7.42, 9.1, 10.803], [9.036, 8.365, 6.172], [5.325, 4.341, 11.453], [6.899, 2.22, 6.953], [0.272, 5.801, 13.404], [2.257, 0.732, 8.339], [6.328, 5.496, 10.917], [8.802, 9.546, 10.066], [7.51, 6.721, 7.608], [4.508, 1.939, 7.742], [8.569, 0.456, 6.219], [1.402, 6.776, 12.828], [8.487, 7.428, 14.443], [5.689, 4.797, 7.134], [2.931, 5.421, 11.01], [2.621, 10.382, 5.825], [6.006, 6.187, 7.906], [9.541, 4.578, 6.229], [8.461, 1.982, 6.734], [3.602, 7.855, 12.298], [5.825, 6.0, 9.477], [10.096, 8.561, 10.458], [9.264, 9.726, 7.009], [3.779, 4.268, 11.873], [2.875, 6.41, 12.347], [1.624, 3.633, 6.834], [1.409, 0.927, 11.485], [10.463, 0.233, 11.808], [5.227, 0.574, 5.573], [6.408, 6.84, 11.82], [0.638, 4.596, 5.97], [9.814, 5.285, 12.236], [5.017, 7.252, 7.186], [0.089, 9.062, 11.777], [4.124, 9.142, 13.139], [9.304, 4.631, 7.863], [4.519, 5.859, 5.036], [5.155, 7.275, 5.559], [0.322, 10.137, 7.053], [8.152, 8.353, 13.186], [3.569, 0.105, 12.676], [6.736, 7.377, 5.175], [1.014, 4.547, 14.099], [4.384, 8.617, 5.138], [4.37, 9.854, 7.684], [9.925, 6.724, 14.426], [9.846, 3.437, 10.35], [9.005, 4.045, 11.597], [8.979, 3.137, 5.712], [4.868, 0.251, 16.43], [10.008, 3.449, 8.748], [3.303, 2.712, 11.869], [7.723, 4.713, 10.888], [3.67, 2.971, 24.443], [1.906, 6.63, 21.779], [8.913, 1.56, 23.958], [3.672, 1.599, 25.918], [1.923, 4.089, 24.141], [3.674, 2.713, 22.193], [0.171, 2.974, 24.439], [1.71, 5.025, 16.526], [5.444, 1.34, 21.869], [1.926, 8.073, 20.272], [5.418, 1.56, 23.957], [3.668, 6.859, 25.889], [0.202, 2.275, 15.089], [3.64, 5.395, 21.77], [8.893, 0.024, 20.202], [1.925, 9.346, 24.129], [5.417, 6.576, 21.807], [1.892, 2.809, 20.33], [7.17, 4.419, 25.962], [0.239, 2.662, 22.316], [3.667, 4.417, 25.964], [0.173, 8.229, 24.41], [5.418, 5.567, 25.527], [8.919, 4.086, 24.147], [3.597, 5.201, 13.251], [3.676, 9.655, 25.948], [8.923, 0.304, 25.535], [0.142, 9.248, 20.514], [5.418, 4.087, 24.152], [0.172, 4.419, 25.956], [7.173, 8.226, 24.414], [3.723, 3.901, 20.394], [0.17, 6.859, 25.881], [5.416, 6.814, 23.935], [3.661, 0.168, 21.926], [8.925, 6.615, 21.859], [5.428, 9.344, 24.132], [1.922, 6.819, 23.931], [5.471, 2.563, 17.001], [7.171, 5.43, 22.046], [7.168, 1.601, 25.919], [0.174, 9.656, 25.948], [0.172, 1.6, 25.909], [8.932, 1.311, 21.884], [3.674, 8.226, 24.411], [7.168, 6.859, 25.89], [7.202, 3.918, 20.649], [7.094, 7.957, 22.173], [0.187, 5.438, 22.086], [8.56, 5.787, 16.609], [8.914, 6.815, 23.932], [7.177, 9.656, 25.953], [8.942, 8.021, 20.364], [5.567, 5.267, 20.085], [0.202, 0.152, 21.977], [1.922, 5.567, 25.52], [1.668, 5.407, 20.027], [7.168, 2.973, 24.445], [8.964, 2.777, 20.526], [7.202, 9.251, 20.524], [8.92, 5.567, 25.522], [0.192, 7.974, 22.206], [3.708, 7.93, 22.192], [5.425, 0.305, 25.536], [1.926, 1.562, 23.956], [0.189, 3.965, 20.666], [8.923, 9.344, 24.13], [1.926, 0.305, 25.534], [5.865, 5.34, 16.924], [1.922, 1.375, 21.846], [3.649, 9.264, 20.483], [7.528, 3.875, 18.578], [10.297, 6.733, 18.201], [3.71, 1.92, 18.855], [5.34, 7.885, 20.118], [2.286, 7.66, 17.256], [7.541, 9.289, 18.32], [4.899, 7.859, 17.276], [5.483, 2.773, 20.388], [10.017, 9.28, 18.179], [1.859, 0.102, 20.052], [6.84, 1.401, 14.471], [3.318, 2.438, 14.845], [8.318, 3.461, 15.45], [2.044, 10.405, 16.829], [0.066, 4.137, 18.498], [8.822, 1.834, 14.403], [5.243, 0.96, 18.237], [7.165, 0.144, 22.021], [3.854, 9.868, 18.476], [3.707, 8.949, 14.737], [1.896, 1.127, 18.239], [8.838, 0.458, 18.012], [5.508, 0.041, 20.125], [5.415, 6.426, 18.371], [7.416, 6.731, 18.583], [0.006, 1.325, 18.455], [3.62, 5.606, 18.552], [5.712, 3.796, 14.646], [7.148, 2.653, 22.313], [5.21, 2.054, 15.259], [1.947, 2.648, 17.192], [8.96, 5.288, 20.251], [1.678, 3.317, 15.397], [8.817, 0.753, 16.201], [8.739, 7.889, 17.661], [1.692, 6.013, 18.053], [9.785, 0.616, 13.249], [8.431, 8.276, 15.848], [8.934, 4.997, 18.29], [7.14, 1.254, 18.444], [7.312, 6.265, 14.382], [3.475, 9.052, 16.636], [7.047, 4.823, 15.522]]}, "structure_after_r2SCAN": {"cell_angstrom": [10.5, 10.5, 31.0], "elements": "Si O Si Si Si O O Si O O Si O O O O O Si O Si O O O O Si O Si Si O O O O Si O O O Si Si Si O O O Si Si Si Si O Si O O O O O O Si O O Si O O O O O O O O O Si O O Si O O Hf Hf O O O O Hf O Hf O O O O O O O Hf O O O O Hf Hf O O O Hf Hf O O Hf Hf O O O Hf O O O O O O O Hf Hf O Hf O O O O O O O O Hf O Hf O Hf Hf O O Hf O Hf O Hf O Hf Hf O O O O O O O O O O O O O O O Ta Ta O O O Ta Ta O Ta O O O O O Ta O O Ta O Ta Ta O O Ta O O Ta Ta", "tags": "000101000001100001110101011000110100001110110110101011000011010011101011212221211122111211212222122122212211221122212211112211121211211221221111111111111111111111111111111111111111111111", "positions_angstrom": [[4.517, 4.554, 6.027], [3.075, 4.313, 6.721], [4.161, 9.939, 6.045], [7.073, 8.403, 12.123], [8.043, 7.101, 6.11], [4.018, 0.771, 10.138], [4.951, 3.144, 5.371], [3.866, 0.668, 8.525], [1.1, 3.578, 8.387], [8.564, 9.489, 8.476], [5.426, 1.963, 6.388], [9.538, 0.512, 10.527], [8.788, 3.059, 12.735], [9.339, 2.092, 8.116], [1.422, 2.11, 6.28], [8.844, 5.83, 5.514], [1.598, 0.598, 6.861], [5.889, 9.166, 12.92], [3.211, 1.218, 11.491], [7.519, 9.239, 10.812], [9.036, 8.365, 6.172], [5.547, 4.388, 11.489], [6.899, 2.22, 6.953], [0.451, 5.859, 13.188], [2.257, 0.732, 8.339], [6.478, 5.555, 10.866], [8.898, 9.597, 10.045], [7.51, 6.721, 7.608], [4.508, 1.939, 7.742], [8.569, 0.456, 6.219], [1.54, 6.832, 12.533], [8.698, 7.38, 14.333], [5.689, 4.797, 7.134], [3.201, 5.491, 10.874], [2.621, 10.382, 5.825], [6.006, 6.187, 7.906], [9.541, 4.578, 6.229], [8.461, 1.982, 6.734], [3.75, 7.977, 12.156], [5.828, 6.017, 9.47], [10.134, 8.553, 10.464], [9.264, 9.726, 7.009], [3.983, 4.359, 11.819], [3.054, 6.515, 12.174], [1.624, 3.633, 6.834], [1.593, 1.042, 11.494], [10.662, 0.292, 11.692], [5.227, 0.574, 5.573], [6.581, 6.917, 11.726], [0.638, 4.596, 5.97], [9.892, 5.376, 12.097], [5.017, 7.252, 7.186], [0.451, 9.151, 11.519], [4.287, 9.203, 13.074], [9.304, 4.631, 7.863], [4.519, 5.859, 5.036], [5.155, 7.275, 5.559], [0.322, 10.137, 7.053], [8.36, 8.372, 13.108], [3.805, 0.211, 12.649], [6.736, 7.377, 5.175], [1.222, 4.57, 13.774], [4.384, 8.617, 5.138], [4.37, 9.854, 7.684], [10.181, 6.769, 14.274], [9.93, 3.41, 10.34], [9.089, 4.097, 11.539], [8.979, 3.137, 5.712], [5.064, 0.308, 16.189], [10.008, 3.449, 8.748], [3.5, 2.807, 11.79], [7.866, 4.782, 10.732], [3.919, 3.202, 24.26], [2.145, 6.869, 21.578], [9.162, 1.792, 23.775], [3.921, 1.83, 25.734], [2.172, 4.32, 23.958], [3.899, 2.941, 22.037], [0.42, 3.206, 24.255], [1.859, 5.166, 16.198], [5.662, 1.61, 21.678], [2.187, 8.365, 20.169], [5.668, 1.792, 23.774], [3.917, 7.09, 25.705], [0.332, 2.402, 14.953], [3.864, 5.634, 21.481], [9.095, 0.269, 20.08], [2.174, 9.577, 23.946], [5.641, 6.801, 21.604], [2.126, 3.088, 20.093], [7.42, 4.651, 25.778], [0.511, 2.94, 22.135], [3.916, 4.648, 25.78], [0.423, 8.46, 24.226], [5.668, 5.798, 25.344], [9.168, 4.317, 23.963], [3.752, 5.348, 13.15], [3.925, 9.886, 25.764], [9.172, 0.536, 25.352], [0.389, 9.508, 20.336], [5.667, 4.318, 23.968], [0.422, 4.65, 25.773], [7.422, 8.457, 24.23], [3.995, 4.142, 20.05], [0.419, 7.09, 25.698], [5.665, 7.045, 23.752], [3.898, 0.404, 21.786], [9.169, 6.852, 21.661], [5.677, 9.575, 23.949], [2.172, 7.05, 23.748], [5.574, 2.64, 16.672], [7.404, 5.68, 21.874], [7.417, 1.832, 25.736], [0.424, 9.888, 25.764], [0.422, 1.831, 25.725], [9.171, 1.553, 21.693], [3.924, 8.458, 24.228], [7.417, 7.09, 25.707], [7.474, 4.176, 20.462], [7.36, 8.194, 22.043], [0.431, 5.677, 21.94], [8.791, 5.505, 16.224], [9.164, 7.047, 23.749], [7.426, 9.887, 25.769], [9.161, 8.225, 20.154], [5.84, 5.526, 19.874], [0.462, 0.435, 21.799], [2.171, 5.798, 25.337], [1.803, 5.744, 19.826], [7.417, 3.204, 24.261], [9.22, 3.027, 20.362], [7.41, 9.506, 20.414], [9.169, 5.798, 25.339], [0.404, 8.214, 22.04], [3.955, 8.156, 22.058], [5.675, 0.536, 25.353], [2.175, 1.794, 23.773], [0.411, 4.246, 20.464], [9.172, 9.575, 23.947], [2.175, 0.536, 25.35], [6.003, 5.37, 16.638], [2.191, 1.654, 21.638], [3.924, 9.498, 20.335], [7.768, 4.132, 18.434], [10.569, 6.929, 17.822], [3.99, 2.084, 18.721], [5.59, 8.124, 20.017], [2.537, 7.749, 17.123], [7.654, 9.479, 18.345], [5.128, 7.937, 17.079], [5.733, 3.071, 20.247], [10.427, 9.506, 18.282], [2.136, 0.381, 19.873], [6.963, 1.325, 14.199], [3.435, 2.454, 14.591], [8.3, 3.275, 15.347], [2.29, 10.554, 16.81], [0.311, 4.412, 18.303], [8.906, 1.769, 14.284], [5.459, 1.094, 17.992], [7.389, 0.415, 21.913], [4.237, 9.935, 18.322], [3.807, 8.991, 14.63], [2.012, 1.411, 18.08], [9.006, 0.445, 17.796], [5.74, 0.305, 20.012], [5.69, 6.485, 18.08], [7.604, 6.881, 18.222], [0.178, 1.538, 18.187], [3.824, 5.555, 18.363], [5.855, 3.754, 14.305], [7.404, 2.913, 22.145], [5.322, 2.029, 14.959], [2.263, 2.872, 16.983], [9.204, 5.55, 20.076], [1.835, 3.396, 15.154], [9.01, 0.726, 15.942], [9.032, 8.261, 17.576], [1.841, 6.062, 17.794], [9.959, 0.626, 13.111], [8.621, 8.196, 15.734], [9.138, 5.294, 18.016], [7.3, 1.427, 18.161], [7.546, 6.206, 14.149], [3.668, 9.163, 16.538], [7.179, 4.749, 15.267]]}, "run_times": ["melt and quench of 2 cells with the learned potential PET-MAD, 64 runs (186 atoms): 2,757 to 5,511 s each on 4 vCPUs (AMD EPYC, Intel Xeon).", "r²SCAN relaxation, 128 runs (186 atoms): 140 to 1,916 s each on 16 vCPUs (AMD EPYC, Intel Xeon).", "HSE06 single point, 4 runs (186 atoms): 699 to 1,373 s each on 16 vCPUs (AMD EPYC, Intel Xeon)."]}